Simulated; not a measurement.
{"formula": "SiO2", "space_group": "C2/c", "property": "point defect", "of": {"defect": "N on O's site", "site": ["O", "8f", 0.2121, 0.4331, 0.6867]}, "method": {"name": "HSE06 supercell at one k-point, with the atoms held where r²SCAN left them after a search in PBEsol, and corrected for its size", "program": "VASP 6.6.1, with our DFT code for the band gap and the permittivities, and pydefect 0.10.1 for the correction", "known_error": "Only two deep acceptors' levels were checked, which were 0.06 and 0.13 eV deeper than measured."}, "notes": ["Charges from +1 to −1 were calculated, in a supercell of 72 atoms whose images lie 9.7 Å apart. There, at one mean-value k-point, away from Γ, VASP relaxed twelve defect structures with PBEsol, and then, with r²SCAN, the best at each charge that the defect held. A relaxation stops, often at its first step in the second functional, once it is predicted to gain under 4 meV more in the first or 8 meV in the second, and that gain is counted. One that runs out of steps may have up to 50 meV left. The size correction (after Kumagai and Oba) uses a static permittivity of 4.2 to 4.6 by axis. Of three sites it is on the one that is lowest at a charge of −1, by 0.06 and 0.06 eV in PBEsol. Its other charges were started only there, and on another site its levels may differ.", "Each charge's spin was chosen at a k-point that splits degenerate levels, and in PBEsol unless another came close there, so a higher one may be the true one. Only the nearest neighbours are listed, so longer bonds may be left out.", "The remaining notes are on the crystal's structure and ground state.", "The gap in r²SCAN is typically 20 to 30% too narrow, by our tests."], "caution": "Some of these results are doubtful; see the notes after them.", "structure": {"cell": {"a": 13.786, "b": 4.867, "c": 8.708, "beta": 128.84}, "sites": [["Si", "4e", 0, 0.0317, 0.25], ["Si", "8f", 0.1666, 0.2518, 0.1533], ["O", "8f", 0.0638, 0.2249, 0.1853], ["O", "8f", 0.1059, 0.1607, 0.9315], ["O", "8f", 0.2121, 0.4331, 0.6867]], "relaxed_in": "r²SCAN", "starting_structure": "a measured one from the Crystallography Open Database"}, "values": {"host_band_gap_eV": 7.77, "stable_charges": [1, 0, -1], "transition_levels": [{"charges": "+1/0", "above_valence_band_eV": 1.26, "below_conduction_band_eV": 6.52}, {"charges": "0/-1", "above_valence_band_eV": 3.68, "below_conduction_band_eV": 4.09}]}, "ground_state": {"method": "r²SCAN", "program": "our DFT code", "energy_above_hull_meV_per_atom": 0, "magnetic_order": "none"}, "notes_on_the_results": {"notes": ["VASP then ran HSE06 on three of the defect's structures and on the perfect cell, with the atoms held. Those are the states that were stable in r²SCAN or might become so, and the hybrid hasn't tested any other charge. The valence-band top is the perfect cell's highest level, moved by r²SCAN's step from its k-point to the true top, and the gap of 7.8 eV is HSE06's by our DFT code.", "As the Fermi level rises through the gap, the defect's charge goes from +1 to 0, then −1. (+1/0) lies 1.26 eV above the valence-band top and 6.52 eV below the conduction-band bottom. (0/−1) lies 3.68 eV above the valence-band top and 4.09 eV below the conduction-band bottom.", "Counting from the valence-band top, the study from r²SCAN's energies, in the same gap, has (+1/0) at 1.35 eV; (0/−1) at 3.72 eV.", "At a charge of −1, it has 2 Si at 1.62 Å, where O had 2 Si at 1.62 Å. At a charge of 0, with one unpaired electron and 85% of the atoms' spin on one N, it has 2 Si at 1.70 Å, where O had 2 Si at 1.62 Å. At a charge of +1, with two unpaired electrons and 81% of the atoms' spin on one N, it has 2 Si at 1.78 Å, where O had 2 Si at 1.62 Å.", "HSE06 often makes so wide a gap too narrow, by a few tenths of an eV or, in the widest, by over 2 eV, so levels may lie further from one edge or both than is given, and one just inside the true gap may be missed.", "Another form of this crystal is 2 meV per atom lower, so this one may be unstable to a distortion that this supercell can't hold."]}, "run_times": {"this_property": ["Our DFT code, r²SCAN single point (18 atoms, 45 k-points): 8 s on 4 vCPUs (AMD EPYC).", "Our DFT code, HSE06 single point with band energies (18 atoms, 30 k-points, bands at 1 k-point): 49 s on 16 vCPUs (AMD EPYC).", "Our DFT code, r²SCAN single point with band energies (18 atoms, 108 k-points, bands at 4 k-points): 11 s on 4 vCPUs (AMD EPYC).", "Our DFT code, r²SCAN DFPT Γ-point phonons, permittivity and Born charges with their ground state (18 atoms, 45 k-points, further k-points of its own for the field's response): 22 s on 16 vCPUs (AMD EPYC).", "pydefect, finite-size charge corrections, 13 runs: 2 to 4 s each on 4 vCPUs (Intel Xeon), summing to 28 s.", "Its runs, timed or not, include those on the perfect crystal, and the semilocal search for the defect's structures."]}}